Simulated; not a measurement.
{"formula": "RbAg2AsS4", "space_group": "I-42m", "property": "refractive index and optical absorption", "method": {"name": "r²SCAN+rVV10 by independent particles, moved to HSE06's gap, without excitons, local fields, phonons or spin–orbit coupling", "program": "dft", "known_error": "In our tests on 54 crystals with direct gaps over 1.2 eV, it missed the refractive index measured below the gap by 3% on average, while Abbe numbers were about a quarter too high, and absorption near the edge was often only half the measured."}, "notes": ["Local fields, which are strong in a molecule or a molecular ion, would lower the index most along its bonds, and can halve the birefringence.", "The onsets share the error of HSE06's gap. In our tests on 80 compounds of Cu or Ag, HSE06 missed the measured gap by 0.35 eV on average, and was usually too narrow.", "Coordinates of k are in the reciprocal axes of the conventional cell.", "The remaining notes are on the crystal's structure and ground state.", "r²SCAN+rVV10 puts Cu's and Ag's filled d levels too high, so such a compound's gap is typically 0.6 to 1.1 eV too narrow, and can close."], "values": {"refractive_index_at_long_wavelengths": 2.4, "electronic_permittivity": 5.74, "refractive_index_at_589_nm": 2.58, "refractive_index_at_589_nm_by_polarisation": {"across c": 2.65, "along c": 2.44}, "birefringence_at_long_wavelengths": 0.174, "birefringence_at_589_nm": 0.214, "abbe_number": null, "onset_of_direct_absorption_at_1_per_μm_eV": 2.75, "onset_above_band_gap_eV": 1.04, "onset_of_direct_absorption_at_10_per_μm_eV": 2.87, "direct_absorption_at_589_nm_per_μm": 0, "efficiency_of_an_ideal_solar_cell_0.5_μm_thick_by_direct_absorption_percent": 4.9}, "structure": {"cell": {"a": 6.754, "c": 8.339}, "sites": [["Rb", "2a", 0, 0, 0], ["Ag", "4d", 0, 0.5, 0.25], ["As", "2b", 0, 0, 0.5], ["S", "8i", 0.1877, 0.1877, 0.3512]], "relaxed_in": "r²SCAN+rVV10", "starting_structure": "a calculated one from the Open Quantum Materials Database"}, "ground_state": {"method": "r²SCAN+rVV10", "program": "dft", "energy_above_hull_meV_per_atom": 0, "magnetic_order": "none"}, "notes_on_the_results": {"notes": ["Every transition is moved up by 0.77 eV, which makes the least direct gap 2.09 eV, as in HSE06. The band gap in HSE06 is 1.70 eV, and without phonons nothing is absorbed between the two.", "The transition across r²SCAN+rVV10's least direct gap, at the zone-boundary point k = (0, 0, 1), is forbidden or nearly so: its Kane energy 2|p|²/m is under 0.01 eV. The first transition at that point whose mean Kane energy is 1 eV or more lies 1.93 eV higher.", "Direct absorption that is under 1 per μm, but can still matter in a thick piece, begins at the least direct gap of 2.09 eV.", "The polarisations' onsets lie close together: their spread, from where one reaches 1 per μm to where all do, is 0.05 eV.", "Up to 9 eV, the mean ε₂, smoothed by 0.1 eV, has 5 peaks, of which the lowest in energy and the most prominent are 2.8 at 3.0 eV, 5.9 at 4.0 eV, 7.9 at 6.1 eV and 7.0 at 8.4 eV.", "The mean index rises by 0.2229 from 656 to 486 nm, for an Abbe number of 7.1, which doesn't count, since the crystal absorbs at or near those wavelengths.", "Sunlight (AM1.5G) offers 22.3 mA/cm² above the band gap of 1.70 eV, of which a film 500 nm thick on a mirror, with no reflection at its front, absorbs 3.9 by direct transitions. With only the radiative loss of a perfect absorber with that gap, a film's efficiency would be 4.9%. With so indirect a gap a real film also absorbs with a phonon's help, as silicon does, and could be far more efficient."]}, "run_times": {"this_property": ["HSE06 single point with band energies (8 atoms, 5×5×5 k-mesh, bands at 3 k-points): 39 s on 16 vCPUs (Intel Xeon).", "r²SCAN+rVV10 single point with independent-particle optics (8 atoms, 192 k-points, 48-point k-mesh for the optics, 79 bands, k·p interpolation between the k-points): 63 s on 4 vCPUs (Intel Xeon).", "r²SCAN+rVV10 single point with independent-particle optics (8 atoms, 192 k-points, 1 k-point for the optics, 13 empty bands): 27 s on 4 vCPUs (Intel Xeon).", "Together these used 16 vCPU-minutes."]}}